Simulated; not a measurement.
{"material": "amorphous Zr₀.₇Y₀.₃O₁.₈₅ on 4H-SiC", "family": "amorphous insulators on GaN and silicon carbide", "design": {"channel": "4H-SiC", "host": "Zr", "guest": "Y", "share": 0.3, "nitrogen": 0}, "what": "one cell of amorphous Zr₀.₇Y₀.₃O₁.₈₅", "formula": "Y10Zr24O63", "method": "Quenched from the melt with the learned potential PET-MAD, which also gave the vibrations, and relaxed with its cell in r²SCAN (our DFT code). The gap with vibrations is from one snapshot, so its difference from the gap at rest is noisy. A gap is at Γ. It passes over one filled level for every 20 anions, and up to as many empty ones that are spread over fewer than ten atoms. The optical permittivity is from r²SCAN in VASP.", "check_against_measurements": {"summary": "Barriers for holes were compared with 18 photoemission values from three groups, mostly of simple oxides on GaN. A change of insulator within one group's values was 0.63 eV off, against 1.03 eV for predicting no change, but among the metal oxides alone it was hardly better than predicting no change. Barriers for electrons failed the same check (1.6 eV off, no better than no change), and oxynitrides, the interface's own dipole and the other properties are unchecked.", "properties": {"barrier for holes": {"bar": "missed, with an error in a change of 0.63 eV, where 0.5 was allowed and predicting no change gives 1.03", "least_change_taken_as_resolved": "0.65 eV"}}, "failed": {"barrier for electrons": "an error in a change of 1.63 eV, against a bar of 0.50 and 1.60 for predicting no change"}}, "caveats": ["The hybrid's gaps of these glasses can miss those of real films by about 2 eV either way. Silica's is 9.9 eV against a measured 8.9 (Afanas'ev and Stesmans, 2000), and MgO's barriers on GaN are 2.3 eV for holes and 0.1 for electrons, against a measured 1.2 and 2.8 (Supardan and colleagues, 2019)."], "caution": "Some of these results are doubtful; see the notes after them.", "quench_ps": 13.8, "partly_crystallised": false, "density_g_cm3": 5.127, "optical_permittivity_zz": 4.25, "gap_ev": {"r2scan": 4.289, "hse06": 5.359, "dielectric_dependent_pbe0": 5.983, "dielectric_dependent_pbe0_with_vibrations": 5.649}, "cations": {"Y": {"anions_around": 6.6, "median_bond_angstrom": 2.293}, "Zr": {"anions_around": 6.458, "median_bond_angstrom": 2.117}}, "largest_force_left_ev_angstrom": 0.034, "structure_from_learned_potential": {"lattice_angstrom": [[10.988, 0.0, 0.0], [0.0, 10.988, 0.0], [0.0, 0.0, 10.988]], "sites_fractional": [["O", 0.5013, 0.6439, 0.7396], ["O", 0.1596, 0.272, 0.1112], ["O", 0.6997, 0.7027, 0.8632], ["O", 0.4972, 0.6828, 0.1184], ["Y", 0.0461, 0.1703, 0.5015], ["O", 0.6856, 0.252, 0.0992], ["O", 0.3599, 0.1554, 0.3744], ["Y", 0.7017, 0.646, 0.3823], ["Zr", 0.3938, 0.5789, 0.3371], ["O", 0.1171, 0.3311, 0.3862], ["O", 0.9104, 0.894, 0.708], ["Y", 0.0578, 0.37, 0.9707], ["O", 0.5674, 0.4849, 0.3548], ["O", 0.6155, 0.2017, 0.5814], ["O", 0.8679, 0.6167, 0.7025], ["Y", 0.7566, 0.1159, 0.2505], ["O", 0.5135, 0.2941, 0.8871], ["O", 0.0843, 0.7241, 0.7362], ["Zr", 0.0442, 0.9032, 0.3541], ["Zr", 0.9774, 0.6734, 0.5669], ["O", 0.4028, 0.0858, 0.8728], ["O", 0.3233, 0.8074, 0.6992], ["Zr", 0.3663, 0.2474, 0.9922], ["O", 0.651, 0.4949, 0.0609], ["Zr", 0.5142, 0.8334, 0.7255], ["Zr", 0.9516, 0.3896, 0.3261], ["Zr", 0.097, 0.9247, 0.68], ["O", 0.2945, 0.6364, 0.4754], ["Y", 0.8978, 0.7454, 0.8481], ["O", 0.857, 0.2958, 0.4627], ["O", 0.2308, 0.7623, 0.9661], ["O", 0.9269, 0.2378, 0.2314], ["O", 0.5661, 0.445, 0.6127], ["Y", 0.8731, 0.0669, 0.833], ["Zr", 0.2065, 0.4519, 0.5258], ["Zr", 0.6812, 0.5929, 0.6852], ["Zr", 0.241, 0.6446, 0.819], ["O", 0.4015, 0.9124, 0.1211], ["Zr", 0.5555, 0.1386, 0.7503], ["O", 0.3715, 0.1483, 0.1356], ["O", 0.0004, 0.4869, 0.1624], ["Zr", 0.3034, 0.0152, 0.2495], ["Zr", 0.6768, 0.3562, 0.4863], ["Zr", 0.5942, 0.3804, 0.2016], ["Zr", 0.2384, 0.1634, 0.7272], ["O", 0.0394, 0.5304, 0.4785], ["O", 0.9227, 0.9965, 0.2122], ["O", 0.7844, 0.4697, 0.2732], ["O", 0.1009, 0.8139, 0.5186], ["O", 0.4733, 0.8218, 0.9036], ["O", 0.3898, 0.5328, 0.9052], ["O", 0.1304, 0.5497, 0.9302], ["O", 0.4493, 0.9441, 0.349], ["O", 0.6296, 0.478, 0.8304], ["O", 0.8609, 0.762, 0.4579], ["Zr", 0.3115, 0.9267, 0.9567], ["Y", 0.7721, 0.9222, 0.5574], ["O", 0.4701, 0.99, 0.6041], ["O", 0.6164, 0.2467, 0.3402], ["Zr", 0.7044, 0.3415, 0.9346], ["O", 0.6472, 0.7598, 0.5969], ["O", 0.8817, 0.9162, 0.9627], ["O", 0.9411, 0.0048, 0.4735], ["O", 0.7409, 0.706, 0.192], ["O", 0.0226, 0.1086, 0.7038], ["O", 0.1895, 0.9928, 0.824], ["O", 0.1623, 0.2941, 0.6183], ["O", 0.3477, 0.4146, 0.4215], ["O", 0.9266, 0.6874, 0.0337], ["O", 0.1831, 0.0006, 0.0828], ["O", 0.2232, 0.8585, 0.3189], ["O", 0.6875, 0.9416, 0.1597], ["O", 0.6772, 0.0157, 0.4084], ["O", 0.279, 0.5028, 0.6926], ["O", 0.1269, 0.0791, 0.3099], ["O", 0.4283, 0.3727, 0.1361], ["Y", 0.2803, 0.3064, 0.268], ["Zr", 0.5421, 0.6362, 0.9465], ["O", 0.5157, 0.7254, 0.3609], ["O", 0.2602, 0.5518, 0.2218], ["O", 0.7592, 0.5221, 0.5228], ["Zr", 0.8531, 0.8462, 0.1276], ["O", 0.0014, 0.7752, 0.2306], ["Zr", 0.5412, 0.8353, 0.2072], ["Zr", 0.8301, 0.5501, 0.1069], ["Zr", 0.4465, 0.4314, 0.751], ["Y", 0.1298, 0.6542, 0.1157], ["O", 0.401, 0.2485, 0.687], ["O", 0.7245, 0.2039, 0.816], ["O", 0.862, 0.4329, 0.9587], ["O", 0.2047, 0.0338, 0.5741], ["Y", 0.3191, 0.8345, 0.4953], ["O", 0.965, 0.1794, 0.9733], ["O", 0.6559, 0.9792, 0.7455], ["Zr", 0.0471, 0.1207, 0.1264], ["Zr", 0.5142, 0.0929, 0.4534], ["O", 0.2236, 0.2755, 0.8772]]}, "structure_after_r2scan": {"lattice_angstrom": [[10.786, 0.017, 0.148], [0.017, 11.024, 0.079], [0.148, 0.079, 11.132]], "sites_fractional": [["O", 0.4931, 0.6376, 0.734], ["O", 0.1725, 0.2733, 0.1078], ["O", 0.6903, 0.7078, 0.8554], ["O", 0.4923, 0.6785, 0.1193], ["Y", 0.0535, 0.1697, 0.5027], ["O", 0.6854, 0.2551, 0.102], ["O", 0.3603, 0.1477, 0.3778], ["Y", 0.6988, 0.652, 0.3897], ["Zr", 0.3912, 0.5777, 0.3269], ["O", 0.1173, 0.3321, 0.388], ["O", 0.9098, 0.8996, 0.7108], ["Y", 0.0593, 0.3752, 0.9747], ["O", 0.5676, 0.4882, 0.3573], ["O", 0.6176, 0.1897, 0.5821], ["O", 0.8662, 0.6169, 0.702], ["Y", 0.7549, 0.1162, 0.2456], ["O", 0.5102, 0.2958, 0.8925], ["O", 0.0806, 0.7235, 0.7325], ["Zr", 0.0435, 0.9004, 0.355], ["Zr", 0.9792, 0.6748, 0.5662], ["O", 0.4, 0.0873, 0.8778], ["O", 0.3152, 0.8041, 0.6943], ["Zr", 0.3598, 0.247, 0.9987], ["O", 0.6488, 0.4965, 0.0642], ["Zr", 0.5122, 0.8284, 0.7197], ["Zr", 0.9527, 0.3918, 0.3266], ["Zr", 0.1037, 0.9226, 0.6777], ["O", 0.2926, 0.6304, 0.4705], ["Y", 0.8933, 0.7465, 0.8464], ["O", 0.8578, 0.2988, 0.4653], ["O", 0.2203, 0.7656, 0.9598], ["O", 0.9285, 0.2413, 0.2334], ["O", 0.5717, 0.4318, 0.6255], ["Y", 0.8838, 0.0713, 0.8393], ["Zr", 0.2078, 0.4527, 0.5247], ["Zr", 0.6795, 0.5885, 0.686], ["Zr", 0.2401, 0.6497, 0.8133], ["O", 0.4045, 0.909, 0.1147], ["Zr", 0.5578, 0.1455, 0.7587], ["O", 0.3829, 0.1489, 0.1397], ["O", 0.0007, 0.4867, 0.1587], ["Zr", 0.3095, 0.013, 0.2467], ["Zr", 0.6764, 0.353, 0.4892], ["Zr", 0.5943, 0.3818, 0.208], ["Zr", 0.2325, 0.1651, 0.732], ["O", 0.0386, 0.5313, 0.48], ["O", 0.9246, 0.9976, 0.2131], ["O", 0.7844, 0.4721, 0.2748], ["O", 0.1054, 0.8143, 0.5177], ["O", 0.4617, 0.8132, 0.8974], ["O", 0.3825, 0.5332, 0.9072], ["O", 0.1246, 0.5535, 0.9255], ["O", 0.4619, 0.9472, 0.334], ["O", 0.6269, 0.4814, 0.8374], ["O", 0.8673, 0.7684, 0.4553], ["Zr", 0.3098, 0.9261, 0.9563], ["Y", 0.7728, 0.927, 0.5599], ["O", 0.4719, 0.959, 0.5808], ["O", 0.617, 0.2472, 0.3439], ["Zr", 0.7026, 0.3445, 0.9392], ["O", 0.6505, 0.7559, 0.5946], ["O", 0.883, 0.9161, 0.9621], ["O", 0.9467, 0.0057, 0.4778], ["O", 0.7358, 0.7111, 0.1969], ["O", 0.028, 0.1137, 0.7045], ["O", 0.1855, 0.9914, 0.8242], ["O", 0.1652, 0.2948, 0.6175], ["O", 0.3485, 0.4126, 0.4153], ["O", 0.921, 0.6898, 0.0324], ["O", 0.1871, 0.0056, 0.0832], ["O", 0.2265, 0.8596, 0.3199], ["O", 0.6888, 0.9454, 0.1549], ["O", 0.6859, 0.0143, 0.4056], ["O", 0.2761, 0.5038, 0.6913], ["O", 0.1307, 0.0818, 0.308], ["O", 0.428, 0.3759, 0.1439], ["Y", 0.2829, 0.2976, 0.2736], ["Zr", 0.5356, 0.634, 0.947], ["O", 0.5071, 0.727, 0.3604], ["O", 0.2525, 0.5563, 0.2211], ["O", 0.7566, 0.5229, 0.5221], ["Zr", 0.8555, 0.8484, 0.1271], ["O", 0.0045, 0.7774, 0.2271], ["Zr", 0.5446, 0.8316, 0.202], ["Zr", 0.8274, 0.5513, 0.1091], ["Zr", 0.4394, 0.4306, 0.7564], ["Y", 0.1281, 0.6543, 0.1091], ["O", 0.4034, 0.2458, 0.6916], ["O", 0.7277, 0.2052, 0.8226], ["O", 0.8616, 0.4351, 0.962], ["O", 0.2116, 0.0365, 0.5774], ["Y", 0.3283, 0.8263, 0.4883], ["O", 0.9696, 0.1806, 0.9792], ["O", 0.6396, 0.9786, 0.7447], ["Zr", 0.0506, 0.1242, 0.1315], ["Zr", 0.5168, 0.0855, 0.453], ["O", 0.2239, 0.2812, 0.8755]]}, "notes_on_the_results": {"known_limit": "Against 12 measured cases on GaN and SiC, ten of this method's conduction edges were within about 0.8 eV, as often high as low. MgO's was about 3 eV too low, and that of an oxide of Al and Ti 1.5 eV too high. So a change in the barrier for electrons between insulators was no better than predicting none. "}, "run_times": ["r²SCAN and HSE06 on the channel's crystal in our DFT code (8 atoms): 8 s on 16 vCPUs (Intel Xeon).", "melt, quench and vibrations of the glass with PET-MAD, 6 runs (97 atoms): 1,928 to 1,986 s each on 4 vCPUs (AMD EPYC).", "r²SCAN relaxation of the glass in our DFT code, 6 runs (97 atoms): 87 to 364 s each on 16 vCPUs (AMD EPYC, Intel Xeon).", "levels of the glass in our DFT code, once with HSE06 and twice with dielectric-dependent PBE0, 6 runs (97 atoms): 186 to 723 s each on 16 vCPUs (AMD EPYC, Intel Xeon).", "melt and quench of the insulator on the channel with PET-MAD, 10 runs (274 atoms): 1,029 to 2,319 s each on 16 vCPUs (AMD EPYC, Intel Xeon).", "r²SCAN relaxation of the stack in our DFT code, 10 runs (370 atoms): 165 to 379 s each on 16 vCPUs (AMD EPYC, Intel Xeon)."]}